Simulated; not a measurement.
{"formula": "Ba2MnV2O8(OH)", "space_group": "P2_1/m", "property": "refractive index and optical absorption", "method": {"name": "r²SCAN+U by independent particles, moved to HSE06's gap, without excitons, local fields, phonons or spin–orbit coupling", "program": "dft", "known_error": "We have no test on magnets, and in our tests on 54 other crystals with direct gaps over 1.2 eV, it missed the refractive index measured below the gap by 3% on average."}, "notes": ["The onsets share the error of HSE06's gap. In our tests on 44 magnetic insulators of 3d metals, HSE06 missed the measured gap, mostly an edge of absorption, by 0.7 eV on average, and was usually too wide.", "The remaining notes are on the crystal's structure and ground state.", "In our tests on oxides, the gap in r²SCAN with a U missed measured ones by 0.5 eV on average, and was about as often too wide as too narrow.", "r²SCAN+U can choose the wrong magnetic order, or give one to a crystal that really has none."], "caution": "Some of these results are doubtful; see the notes after them.", "structure": {"cell": {"a": 7.884, "b": 6.213, "c": 9.057, "beta": 112.2}, "sites": [["Ba", "2e", 0.2661, 0.25, 0.7584], ["Ba", "2e", 0.6764, 0.25, 0.5895], ["Mn", "2a", 0, 0, 0], ["V", "2e", 0.0489, 0.25, 0.3311], ["V", "2e", 0.4487, 0.25, 0.1736], ["O", "2e", 0.2142, 0.25, 0.0504], ["O", "2e", 0.2686, 0.25, 0.4528], ["O", "2e", 0.5699, 0.25, 0.054], ["O", "2e", 0.8368, 0.25, 0.9389], ["O", "2e", 0.9273, 0.25, 0.4469], ["O", "4f", 0.0059, 0.0132, 0.2145], ["O", "4f", 0.4947, 0.5307, 0.7048], ["H", "2e", 0.7422, 0.25, 0.9877]], "relaxed_in": "r²SCAN+U (U = 1.7 eV on Mn and 1 eV on V)", "starting_structure": "a measured one from the Crystallography Open Database"}, "values": {"refractive_index_at_long_wavelengths": 1.98, "electronic_permittivity": 3.91, "refractive_index_at_589_nm": 2.03, "refractive_index_at_589_nm_by_polarisation": {"along b": 1.99, "nearly perpendicular to the bc plane": 2.0, "at 9° from c": 2.08}, "birefringence_at_long_wavelengths": 0.089, "birefringence_at_589_nm": 0.092, "abbe_number": null, "onset_of_direct_absorption_at_1_per_μm_eV": 3.01, "onset_above_band_gap_eV": 0.6, "onset_of_direct_absorption_at_10_per_μm_eV": 4.8, "direct_absorption_at_589_nm_per_μm": 0, "efficiency_of_an_ideal_solar_cell_0.5_μm_thick_by_direct_absorption_percent": 1.7}, "ground_state": {"method": "r²SCAN+U", "program": "dft", "energy_above_hull_meV_per_atom": 0, "magnetic_order": "ferromagnetic", "kind_of_order_is_decided_in_this_method": false}, "notes_on_the_results": {"notes": ["Every transition is moved up by 1.41 eV, which makes the least direct gap 2.42 eV, as in HSE06. That is also its band gap, to within 0.02 eV.", "The transition across r²SCAN+U's least direct gap, at Γ, is forbidden or nearly so: its Kane energy 2|p|²/m is under 0.01 eV. No transition at that point up to 3.0 eV higher has a mean Kane energy of 1 eV.", "Direct absorption that is under 1 per μm, but can still matter in a thick piece, begins at the least direct gap of 2.42 eV.", "Some polarisation reaches 1 per μm at 2.96 eV, but from 3.43 to 3.71 eV none does, and only at 4.30 eV do they all. The first polarisation lies along b and the last at 35° from a, 90° apart. In between, the strongest absorption falls back to 0.05 per μm, at 3.48 eV.", "Up to 9 eV, the mean ε₂, smoothed, has peaks of 1.1 at 4.9 eV, 4.0 at 6.2 eV and 4.9 at 7.7 eV.", "The mean index rises by 0.0395 from 656 to 486 nm, for an Abbe number of 26.0, which doesn't count, since the crystal absorbs at or near those wavelengths.", "Sunlight (AM1.5G) offers 7.5 mA/cm² above the band gap of 2.40 eV, of which a film 500 nm thick on a mirror, with no reflection at its front, absorbs 0.9. With only the radiative loss of a perfect absorber with that gap, a film's efficiency would be 1.7%. That is as uncertain as the absorption near the edge.", "The shift exceeds the gap that it corrects, so the strength of the absorption near the edge is uncertain. Where that absorption is strong, the index is uncertain too, even at long wavelengths. In a magnet one shift for all transitions is crude, and those within an ion's own shell, which colour many such crystals, are missing.", "A weaker band lies below the main absorption, and the onset at 1 per μm may be either's.", "The remaining notes are on the crystal's structure and ground state.", "The magnetic order is undecided, since the lowest states are too close to rank with confidence."]}, "run_times": {"this_property": ["HSE06 single point with band energies (30 atoms, 24 k-points, bands at 5 k-points, spin-polarised): 95 s on 16 vCPUs (AMD EPYC).", "r²SCAN+U single point with independent-particle optics, 2 runs (30 atoms, 100 k-points, spin-polarised): 78 s (1 k-point for the optics, 89 empty bands) and 34 min (139 empty bands) on 16 vCPUs (AMD EPYC).", "Together these used 9.9 vCPU-hours."]}}